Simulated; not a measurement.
{"material": "amorphous Ta₅₈La₄₂ oxide", "family": "amorphous high-κ oxides", "design": {"base": "Ta", "second": "La", "second_percent": 42, "third": null, "third_percent": 0, "fourth": null, "fourth_percent": 0, "nitrogen": 0}, "nominal_atomic_percent": {"La": 13.64, "O": 67.53, "Ta": 18.83}, "method": "One cell of this glass, which learned potentials quenched from the melt and DFT then relaxed. One cell's values scatter about the glass's. Springs kept the hot anions from pairing. So fast a quench leaves more disorder than a real glass has, and the composition may really crystallise or unmix. VASP then calculated the cells in r²SCAN+rVV10 at one k-point, without spin. A cell counts as relaxed if no force is over 0.15 eV/Å. A learned potential proposes how the ions follow a strain or a field, and directions in which it slides are pinned. That can leave one cell's modulus a fifth too high. The moduli are Voigt's averages, an upper bound. Neighbours are counted within 1.32 times the cation's usual distance to its three nearest anions, and their means are over the cations. The mean bond length averages each kind of bond's median. The formation energy is from the elements' crystals and molecules, whose runs had their own cutoff and k-meshes, with no correction. The electrons' responses are plain r²SCAN's. The spectrum is of independent electrons on a finer mesh, with the empty bands raised by HSE06's shift. Tauc's line is fitted where α is 30,000 to 200,000 per cm, and no gap is given where it ends well below the cells' lowest transitions. The index is at 633 nm, from ε∞ in a finite field, with that spectrum's dispersion.", "check_against_measurements": {"summary": "Against measurements on dense films and bulk glasses of oxides and oxynitrides, this method's mean error, and its root-mean-square error in a change, were: density 1% low and 5% (45 cases); Young's modulus 18% low and 21% (29 cases); index 1% high and 3% (34 cases); dielectric constant κ 3% low and 37% (76 cases); Tauc gap 13% low and 23% (31 cases, and 1 with no value). Over amorphous materials of all sorts, they were 1% high and 2% for 50 bond lengths, and 1% high and 13% for 53 coordination numbers. No formation energy or thermal conductivity was compared.", "properties": {"density": {"bar": "met", "least_change_taken_as_resolved": "12%"}, "Young's modulus": {"bar": "missed, with an error in a change of 21% (23% among films), against a bar of 11% and 64% for predicting no change", "least_change_taken_as_resolved": "26%"}, "refractive index": {"bar": "missed, with an error in a change of 4.1% among films, against a bar of 3.5% and 19% for predicting no change", "least_change_taken_as_resolved": "7%"}, "dielectric constant κ": {"bar": "missed, with an error in a change of 37% (45% among films), against a bar of 15% and 90% for predicting no change", "least_change_taken_as_resolved": "57%"}, "Tauc gap": {"bar": "missed, with an error in a change of 23%, against a bar of 9% and 39% for predicting no change", "least_change_taken_as_resolved": "26%"}, "mean bond length": {"bar": "missed, with an error in a change of 2.7% among films, against a bar of 2% and 22% for predicting no change", "least_change_taken_as_resolved": "4%"}, "mean coordination number": {"bar": "missed, with an error in a change of 13% (15% among films), against a bar of 10% and 69% for predicting no change", "least_change_taken_as_resolved": "17%"}}}, "known_limit": "In the comparison with measurements, five of nine films with much La or Zr had a calculated κ of 1.6 to 1.8 times the measured one, though two of LaLuO₃ had a third too little. So a rise in κ that comes from adding either may not be real.", "atoms_in_the_cell": {"La": 13, "O": 67, "Ta": 19}, "density_g_per_cm3": 7.574, "youngs_modulus_gpa": 100.899, "mean_coordination": 6.688, "mean_bond_length_angstrom": 2.221, "formation_energy_ev_per_atom": -3.373, "bulk_modulus_gpa": 93.961, "shear_modulus_gpa": 38.19, "failures": [], "structure_from_the_learned_potential": {"cubic_cell_side_angstrom": 11.372, "positions_angstrom": {"La": [[9.261, 1.0, 3.82], [4.785, 0.92, 8.455], [9.279, 1.31, 8.962], [4.807, 8.563, 0.142], [0.703, 10.75, 5.78], [0.187, 2.651, 0.407], [6.866, 6.467, 8.286], [9.341, 7.206, 5.39], [1.919, 2.869, 3.9], [2.409, 8.216, 3.409], [9.452, 9.044, 10.171], [3.205, 5.109, 9.422], [3.276, 8.346, 8.023]], "O": [[3.092, 7.07, 5.506], [7.217, 2.406, 3.999], [0.028, 1.542, 4.678], [6.023, 3.158, 1.388], [2.471, 1.13, 8.921], [10.831, 5.172, 0.451], [8.12, 10.562, 8.403], [10.896, 0.75, 1.933], [2.39, 0.746, 2.224], [4.297, 10.939, 10.55], [2.544, 3.641, 7.725], [8.154, 8.204, 3.608], [4.95, 3.302, 9.176], [11.358, 9.695, 0.414], [8.145, 5.266, 1.003], [7.841, 8.266, 6.915], [4.734, 9.941, 7.317], [2.967, 9.967, 5.061], [4.27, 2.803, 3.117], [4.453, 5.609, 3.135], [3.765, 0.982, 6.321], [4.792, 4.941, 0.062], [9.201, 1.666, 6.62], [8.914, 6.449, 9.59], [6.632, 1.548, 10.43], [10.086, 6.389, 3.035], [2.098, 9.465, 9.953], [7.615, 0.703, 2.114], [0.663, 9.95, 3.397], [7.265, 4.469, 10.011], [2.41, 4.241, 1.721], [5.294, 7.682, 9.429], [10.831, 3.386, 8.003], [1.646, 0.341, 11.297], [0.075, 1.379, 9.735], [9.519, 3.225, 10.563], [0.071, 3.693, 2.635], [4.624, 8.844, 2.875], [0.252, 7.405, 5.748], [4.704, 5.861, 7.323], [5.799, 6.995, 4.996], [1.831, 10.268, 7.64], [8.923, 0.092, 11.044], [9.148, 7.861, 0.805], [9.445, 3.366, 4.724], [1.456, 3.703, 10.142], [11.364, 7.644, 10.119], [7.76, 5.495, 3.645], [6.496, 7.44, 1.868], [9.185, 10.463, 5.544], [6.311, 9.691, 4.995], [5.84, 4.182, 5.414], [0.389, 4.337, 5.689], [6.426, 0.302, 6.579], [2.458, 9.439, 1.258], [1.855, 6.303, 7.739], [1.138, 7.086, 1.495], [1.352, 5.95, 3.793], [5.174, 0.44, 4.01], [6.881, 9.757, 0.015], [8.241, 5.287, 6.363], [10.815, 10.487, 8.834], [3.889, 2.354, 0.057], [2.867, 7.17, 10.682], [0.639, 1.435, 7.007], [5.289, 0.428, 1.405], [2.954, 4.525, 5.298]], "Ta": [[7.71, 4.205, 4.895], [1.309, 8.157, 11.247], [5.863, 1.679, 2.872], [1.457, 5.949, 5.954], [1.182, 11.018, 9.316], [1.264, 2.656, 8.539], [7.21, 0.153, 0.321], [10.686, 2.721, 6.194], [0.241, 5.559, 2.336], [4.248, 4.328, 1.855], [3.517, 0.642, 0.523], [5.919, 3.421, 10.738], [4.539, 10.861, 5.619], [9.183, 5.054, 10.832], [7.667, 10.213, 6.634], [6.157, 8.274, 3.735], [8.32, 6.886, 2.053], [4.513, 5.551, 5.488], [0.871, 10.815, 1.722]]}}, "structure_relaxed_by_dft": {"cubic_cell_side_angstrom": 11.146, "positions_angstrom": {"La": [[8.681, 0.669, 4.015], [4.344, 0.91, 8.23], [8.522, 2.156, 8.472], [5.111, 8.372, 0.273], [0.367, 10.034, 5.862], [10.868, 2.318, 0.261], [6.798, 6.178, 8.118], [9.335, 6.923, 5.353], [2.509, 2.081, 4.401], [2.528, 8.067, 3.51], [9.184, 8.803, 9.613], [2.643, 5.231, 9.546], [3.516, 8.388, 8.057]], "O": [[3.218, 6.989, 5.693], [6.815, 2.301, 3.812], [10.744, 1.14, 4.915], [5.831, 3.058, 1.175], [2.143, 1.341, 8.571], [11.007, 4.607, 0.97], [7.903, 10.821, 8.175], [10.439, 0.638, 2.002], [2.203, 0.678, 2.141], [3.73, 10.478, 10.018], [1.51, 4.525, 7.629], [7.997, 7.775, 3.487], [4.267, 3.272, 8.922], [10.974, 9.261, 0.602], [8.405, 4.824, 0.836], [7.936, 8.121, 7.253], [5.295, 9.966, 7.11], [3.122, 9.744, 5.087], [4.272, 2.935, 3.056], [4.646, 5.763, 3.351], [4.066, 1.037, 5.984], [4.642, 4.935, 0.051], [8.494, 2.393, 5.977], [8.871, 6.491, 9.314], [6.199, 1.466, 9.926], [10.025, 5.997, 3.096], [1.379, 9.087, 9.679], [7.402, 0.698, 1.924], [0.62, 9.664, 3.46], [6.901, 4.021, 9.36], [2.519, 4.602, 1.859], [5.533, 7.73, 9.308], [10.3, 3.167, 7.378], [1.268, 0.324, 10.978], [10.862, 1.346, 9.062], [9.696, 3.796, 9.873], [0.66, 3.484, 3.644], [4.729, 8.363, 2.74], [0.336, 7.646, 5.853], [4.455, 5.644, 7.635], [5.932, 6.65, 5.463], [2.08, 10.294, 7.501], [8.762, 1.023, 10.718], [9.225, 7.235, 0.644], [9.254, 3.386, 3.967], [1.279, 3.431, 9.958], [0.307, 6.544, 10.342], [7.393, 5.252, 3.603], [6.5, 6.861, 1.665], [9.047, 9.889, 5.548], [6.115, 9.075, 4.78], [5.71, 3.915, 5.652], [10.938, 5.009, 5.718], [6.777, 0.208, 5.512], [2.403, 9.388, 1.209], [1.85, 6.891, 7.871], [1.218, 6.908, 1.739], [1.479, 6.092, 4.112], [4.693, 0.365, 3.529], [7.282, 9.654, 10.891], [8.154, 5.084, 6.296], [10.632, 10.081, 8.184], [3.696, 2.053, 11.137], [3.048, 7.338, 10.665], [1.221, 2.369, 6.257], [5.18, 0.141, 1.006], [2.841, 4.429, 5.462]], "Ta": [[7.528, 3.882, 4.963], [1.324, 7.944, 0.122], [5.693, 1.611, 2.531], [1.456, 5.973, 6.206], [1.022, 10.843, 9.017], [0.89, 2.781, 8.181], [7.138, 0.318, 0.067], [10.502, 3.027, 5.415], [0.6, 5.176, 2.7], [4.325, 4.518, 1.97], [3.245, 0.353, 0.444], [5.466, 3.343, 10.31], [4.799, 10.558, 5.226], [9.778, 5.475, 10.678], [7.433, 9.906, 6.636], [6.093, 7.425, 3.688], [8.341, 6.301, 2.017], [4.436, 5.386, 5.794], [0.65, 10.533, 1.808]]}}, "run_times": ["melt and quench on the learned potential PET-MAD-S 1.6, 4 runs (98 to 99 atoms): 5,166 to 6,455 s each on 4 vCPUs (Intel Xeon).", "r²SCAN+rVV10 relaxation in VASP, 6 runs (98 to 99 atoms): 537 to 20,572 s each on 16 vCPUs (AMD EPYC, Intel Xeon).", "r²SCAN response to a field in VASP, 4 runs (98 to 99 atoms): 1,926 to 3,980 s each on 16 vCPUs (AMD EPYC).", "r²SCAN+rVV10 force constants in VASP, 4 runs (98 to 99 atoms): 919 to 1,114 s each on 16 vCPUs (AMD EPYC, Intel Xeon).", "r²SCAN+rVV10 elastic constants in VASP, 6 runs (98 to 99 atoms): 1,177 to 3,956 s each on 16 vCPUs (AMD EPYC, Intel Xeon).", "HSE06 levels in VASP, 4 runs (98 to 99 atoms): 301 to 461 s each on 16 vCPUs (AMD EPYC).", "r²SCAN optical spectrum in VASP, 4 runs (98 to 99 atoms): 917 to 1,857 s each on 16 vCPUs (AMD EPYC, Intel Xeon).", "melt and quench on the learned potential PET-MAD-S 1.6 (with VASP's single points, to correct its pressure), 2 runs (98 atoms): 5,837 to 5,846 s each on 4 vCPUs (AMD EPYC)."]}